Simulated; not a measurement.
{"formula": "Ni8PdPt6", "space_group": "C2/m", "property": "electric field gradients and quadrupole couplings", "method": {"name": "r²SCAN", "program": "our DFT code", "known_error": "These runs use our DFT code's usual PAW data, as the ground state did."}, "notes": ["The gradients are for atoms at rest. Vzz is the tensor's principal value of largest size. A coupling is the size of eQVzz/h, for the isotope's tabulated quadrupole moment Q (Stone, IAEA, INDC(NDS)-0833, 2021). A site's number counts its element's sites in the structure's order.", "Spin–orbit coupling is left out, which can move the gradients at and beside Pt. In our tests it moved some heavy elements' by next to nothing, and Bi's in Bi₂Se₃ by over half.", "The gradients are those of the magnetic state, whose order, uneven filling of the orbitals or slight distortion can give a site a gradient or an asymmetry that the structure's symmetry forbids. Where it makes a site's atoms differ, the largest is given. An NQR line leaves out the hyperfine field of that order, which would split it.", "The remaining notes are on the crystal's structure and ground state.", "r²SCAN can give a metal moments that are too large, or that the real one lacks, and can choose the wrong order."], "caution": "Some of these results are doubtful; see the notes after them.", "values": {"sites": {"Ni1": {"Vzz_1e21_V_per_m2": 2.46, "asymmetry": 0.49, "isotope": "61Ni", "quadrupole_coupling_size_MHz": 9.65, "highest_NQR_line_MHz": 5.01}, "Ni2": {"Vzz_1e21_V_per_m2": 1.58, "asymmetry": 0.58, "isotope": "61Ni", "quadrupole_coupling_size_MHz": 6.18, "highest_NQR_line_MHz": 3.26}, "Ni3": {"Vzz_1e21_V_per_m2": 1.15, "asymmetry": 0.6, "isotope": "61Ni", "quadrupole_coupling_size_MHz": 4.52, "highest_NQR_line_MHz": 2.39}, "Pd": {"Vzz_1e21_V_per_m2": 3.34, "asymmetry": 0.18, "isotope": "105Pd", "quadrupole_coupling_size_MHz": 53.4, "highest_NQR_line_MHz": 15.9}, "Pt1": {"Vzz_1e21_V_per_m2": -3.02, "asymmetry": 0.55, "Vzz_axis": "at 45° to its shortest bond (to Ni)"}, "Pt2": {"Vzz_1e21_V_per_m2": -2.28, "asymmetry": 0.61, "Vzz_axis": "at 47° to its shortest bond (to Ni)"}}}, "structure": {"cell": {"a": 8.267, "b": 11.23, "c": 5.894, "beta": 134.6}, "sites": [["Ni", "4g", 0, 0.3325, 0], ["Ni", "4i", 0.4004, 0, 0.5965], ["Ni", "8j", 0.1035, 0.1671, 0.4048], ["Pd", "2a", 0, 0, 0], ["Pt", "4i", 0.2122, 0, 0.796], ["Pt", "8j", 0.1986, 0.3302, 0.7947]], "relaxed_in": "r²SCAN", "starting_structure": "a calculated one from the Alexandria database"}, "ground_state": {"method": "r²SCAN", "program": "our DFT code", "energy_above_hull_meV_per_atom": 33, "magnetic_order": "ferromagnetic"}, "notes_on_the_results": {"notes": ["By Löwdin's projections in our DFT code, Pt1's d orbitals hold 9.04 electrons, and dxy + dx²−y² − (dxz + dyz)/2 − dz² is +0.01, with z along the axis of Vzz; Pt2's d orbitals hold 9.02 electrons, and dxy + dx²−y² − (dxz + dyz)/2 − dz² is +0.04, with z along the axis of Vzz. These counts move charge from anions to cations, so they compare only between sites with like neighbours, and to about 0.03 electron. A positive imbalance makes Vzz more positive, but uneven p orbitals, which aren't counted, often outweigh it.", "The gradient at Pd, Pt1 and Pt2 is what is left of large parts that cancel. In our repeats of gradients over 0.3 × 10²¹ V/m² that passed our other checks, our DFT code's and VASP's sizes differed by over a quarter at 3 of 36 sites of Pd.", "The gradient at Ni1, Ni2 and Ni3 is less sure than the known error says. In our repeats of gradients over 0.3 × 10²¹ V/m² that passed our other checks, our DFT code's and VASP's sizes differed by over a quarter at 17 of 48 sites of Ni, against 4% of the sites of most other elements.", "At Ni1, Ni2, Ni3 and Pd, a coarser mesh of k-points may change the gradient by up to a quarter, or by 0.04 × 10²¹ V/m² where it is small.", "We haven't compared a gradient at Pt1 and Pt2 with measurement, so the known error doesn't cover it."]}, "run_times": {"this_property": ["Our DFT code, r²SCAN single point with electric field gradients, 3 runs (15 atoms, 972 k-points, spin-polarised): 3.4 to 7.0 min each on 16 vCPUs (Intel Xeon), summing to 16 min.", "Our DFT code, r²SCAN search for the lowest filling of the orbitals with electric field gradients (15 atoms, 972 k-points, spin-polarised): 4.5 min on 16 vCPUs (Intel Xeon).", "Our DFT code, r²SCAN single point with electric field gradients on a coarser k-mesh as a check (15 atoms, 432 k-points, spin-polarised): 3.0 min on 16 vCPUs (Intel Xeon).", "Our DFT code, r²SCAN single point (15 atoms, 432 k-points, spin-polarised): 1.9 min on 16 vCPUs (AMD EPYC).", "Together these used 6.7 vCPU-hours."]}}